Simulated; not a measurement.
{"formula": "LaAuOSe", "space_group": "Cmme", "property": "lattice thermal conductivity", "of": {"temperature_K": 600}, "method": {"name": "the phonons' Boltzmann equation with three-phonon, four-phonon and isotope scattering, and wave-like tunnelling between branches, on forces from r²SCAN", "program": "The DFT code, phono3py 4.13 and FourPhonon 1.3, with our own scripts for the force constants", "known_error": "In our tests near 300 K, some in PBEsol, crystals that were too anharmonic for this method or had imaginary modes came out at 0.3 to 4 times the measured value."}, "notes": ["The crystal is taken as perfectly ordered, and any mixing of its elements on one kind of site, as in a solid solution, would usually lower the conductivity, and greatly if their masses differ widely.", "Wavevectors q are in the reciprocal axes of the conventional cell.", "The values leave out spin–orbit coupling.", "The remaining notes are on the crystal's structure and ground state.", "In our tests on compounds of Rh, Ir, Pd, Pt or Au with oxygen or a halogen, the gap in r²SCAN was typically 30 to 50% narrower than HSE06's, which may itself be too wide."], "caution": "Some of these results are doubtful; see the notes after them.", "values": {"conductivity_W_per_m_K": null}, "structure": {"cell": {"a": 5.89, "b": 5.915, "c": 9.538}, "sites": [["La", "4g", 0, 0.25, 0.3747], ["Au", "4e", 0.25, 0.25, 0], ["O", "4b", 0.25, 0, 0.5], ["Se", "4g", 0, 0.25, 0.7895]], "relaxed_in": "r²SCAN", "starting_structure": "a calculated one from the Open Quantum Materials Database"}, "ground_state": {"method": "r²SCAN", "program": "dft", "energy_above_hull_meV_per_atom": 0, "magnetic_order": "none"}, "notes_on_the_results": {"notes": ["The conductivity isn't settled, since at 600 K the calculated widths of its phonons are on average 8.0% of their frequencies, and we trust this perturbation theory only up to 8%. Without four-phonon scattering, whose calculated rates are unsure once they are so high, the mean width would be 4.7%. The fitted force constants give no imaginary phonon.", "The solution itself came to 1.34 W/(m K), as a mean over directions. That and the figures below may be far off, and count as no values. In our tests, crystals that were too anharmonic mostly came out at 0.4 to 0.9 times their measured conductivities, but CuI at 4 times. The force constants were fitted to the forces in 140 randomly displaced supercells, with Born charges found by perturbation theory with r²SCAN.", "By direction, the solution came to 1.55 W/(m K) along a, 1.85 along b and 0.62 along c.", "The heat capacity is 1.95 MJ/(m³ K). In displacements as large as classical thermal motion's, the cubic forces are 27% of the harmonic ones. The strongest bonds set that figure, which says little of a loosely held atom. Over all the modes, most of which carry little heat, the phonons' widths are on average 8.0% of their frequencies, and would be 4.7% without four-phonon scattering. Four-phonon collisions make 24% of the scattering of those that carry the heat.", "Half of the heat is carried by phonons below 69 cm⁻¹, and nine tenths below 348, in a spectrum that reaches 513. Half is carried by free paths of over 3.0 nm, in modes that hold 5.3% of the heat capacity. Half is carried by phonons that are faster than 1.9 km/s, and half by those that live longer than 2.0 ps. These medians follow whichever modes still carry the heat, so more scattering can raise them. Those figures are of the mean over directions. In the worst one, half of the heat is carried by modes that hold 0.07% of the heat capacity, and the carriers' velocities have a median component that way of 1.6 km/s, and their lifetimes a median of 13 ps. In the best, those are 3.9%, 1.5 km/s and 1.7 ps.", "By frequency, in steps of 50 cm⁻¹ from zero, the shares of the heat are 42, 21, 7, 3, 0, 4, 12, 5 and 3%, with 3% above 450. By branch, counted from the lowest at each wavevector, the first 6 carry 14, 14, 12, 5, 3 and 4%, and the other 18 together 48%.", "These are the 8 modes with the largest shares of the heat on this mesh of 1,386 wavevectors, each with its number of equivalent wavevectors, its frequency, speed and lifetime, and their joint share: branch 3 at q = (0, 0, 1/7), ×2, 17 cm⁻¹, 3.3 km/s, 50 ps, 2.7%; branch 1 at q = (1/11, 0, 0), ×2, 10 cm⁻¹, 1.9 km/s, 120 ps, 2.3%; branch 2 at q = (1/11, 0, 1/7), ×4, 13 cm⁻¹, 1.7 km/s, 62 ps, 1.8%; branch 1 at q = (0, 0, 1/7), ×2, 8 cm⁻¹, 1.6 km/s, 110 ps, 1.5%; branch 1 at q = (0, 1/9, 0), ×2, 9 cm⁻¹, 1.5 km/s, 76 ps, 1.2%; branch 2 at q = (0, 1/9, 1/7), ×4, 17 cm⁻¹, 1.9 km/s, 30 ps, 1.2%; branch 1 at q = (1/11, 1/9, 0), ×4, 15 cm⁻¹, 2.1 km/s, 25 ps, 1.1%; branch 2 at q = (0, 1/9, 0), ×2, 13 cm⁻¹, 1.9 km/s, 41 ps, 1.0%. The modes nearest Γ also stand for the longer waves that the mesh misses, so their shares, and those of the lowest frequencies, depend on the mesh. The four-phonon rates are sampled at random, so the lifetime and share of a mode that is scattered mostly that way can be far off.", "It would be 65% higher without four-phonon scattering, the same with one isotope of each element, and 2% lower by relaxation times, which treat every collision as resisting the flow. The rise without four-phonon scattering is more than those collisions' share suggests, partly since it rests on modes with little other scattering, which are sampled coarsely. Tunnelling between modes gives 12% of it, or 0.16 W/(m K), which is left out of the shares of the heat above. Our own correction for the longest sound waves, which phono3py's mesh samples poorly, gives 7% of the conductivity. In grains of 100 nm, whose walls scatter every phonon, it is 1.18 W/(m K), or 88% as much. That includes 0.16 W/(m K) of tunnelling, which was calculated again with the walls' scattering added to the modes' widths. Of the heat in those grains, tunnelling aside, half is carried below 84 cm⁻¹ and nine tenths below 357, and the lowest three branches carry 31%. With tunnelling, the conductivity within such a grain is 1.39 W/(m K) along a, 1.70 along b and 0.45 along c. Tunnelling isn't calculated again for the mean values without four-phonon scattering and with one isotope of each element, but is held at 0.16 W/(m K).", "By the fitted force constants, the lowest optical mode at Γ is 39 cm⁻¹, moving the atoms mostly along b, with 51% of its kinetic energy on Au and 41% on La; and the lowest mode of the waves that double the cell, at q = (0, 0, 1/2), is 26 cm⁻¹, moving the atoms mostly along b, with 93% of its kinetic energy on Au. Under 40 cm⁻¹ the fit can be off by tens of cm⁻¹, and can hide a weak instability. A mode can be low because its atoms are heavy, so these shares needn't show which atom is held most loosely.", "At 600 K its phonons are strongly damped. Heat then also shifts their frequencies, which is left out, and can change the value by a third or more.", "A separate calculation of its harmonic spectrum, by frozen waves, found no imaginary mode at its own wavevectors."]}, "run_times": {"this_property": ["Drawing of randomly displaced supercells: 2 s on 4 vCPUs (Intel Xeon).", "r²SCAN single point, 132 runs: from 20 s (24 atoms, 12 k-points) to 53 s (40 atoms, 8 k-points) on 4 vCPUs (AMD EPYC), summing to 78 min.", "r²SCAN single point, 12 runs: from 17 s (40 atoms, 12 k-points) to 35 s (40 atoms, 3×3×3 k-mesh) on 16 vCPUs, summing to 4.5 min.", "r²SCAN DFPT permittivity and Born charges with their ground state (8 atoms, 128 k-points, 432-point k-mesh for the density and further k-points of its own for the field's response): 76 s on 16 vCPUs (AMD EPYC).", "phono3py and FourPhonon, phonon Boltzmann transport with three-phonon scattering and randomly sampled four-phonon processes, after a fit of force constants to given forces (8 atoms, 1,386 three-phonon q-points): 3.4 min on 16 vCPUs (Intel Xeon).", "Together these used 7.7 vCPU-hours."]}}